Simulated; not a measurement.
{"formula": "YMgIr2Ga2", "space_group": "P-3m1", "property": "Bader charges", "method": {"name": "r²SCAN, with Bader's analysis of the density", "program": "our DFT code", "known_error": "In our tests on over 100 crystals, our DFT code's and VASP's mean charges of an element differed by 0.01 e in the median, and by about 0.3 e at most, in perchlorates, where our DFT code's match a calculation with all the electrons."}, "notes": ["A Bader charge is not an oxidation state: in a salt it's usually smaller, and in an alloy it also counts how the atoms share the space.", "Our own script averages the atoms' charges, and gives any maximum of the density on a bond between two like atoms of a non-metal or metalloid to those atoms.", "Electrons between the atoms, as in an electride, count as an atom's unless the density has a maximum there.", "The values leave out spin–orbit coupling."], "structure": {"cell": {"a": 4.316, "c": 6.544}, "sites": [["Y", "1a", 0, 0, 0], ["Mg", "1b", 0, 0, 0.5], ["Ir", "2d", "1/3", "2/3", 0.3224], ["Ga", "2d", "1/3", "2/3", 0.7197]], "relaxed_in": "r²SCAN", "starting_structure": "a calculated one from the Alexandria database"}, "values": {"mean_charges_e": {"Y": 1.8, "Mg": 1.61, "Ir": -1.83, "Ga": 0.12}, "mean_basin_volumes_Å3": {"Y": 15.5, "Mg": 5.2, "Ir": 26.9, "Ga": 15.6}}, "ground_state": {"method": "r²SCAN", "program": "our DFT code", "energy_above_hull_meV_per_atom": 18, "magnetic_order": "none"}, "run_times": {"this_property": ["Our DFT code, r²SCAN single point with Bader charges (6 atoms, 972 k-points): 21 s on 4 vCPUs (AMD EPYC)."]}}